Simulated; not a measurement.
{"formula": "K2S", "space_group": "Fm-3m", "property": "lattice thermal conductivity", "of": {"temperature_K": 300}, "method": {"name": "the phonons' Boltzmann equation with three-phonon, four-phonon and isotope scattering, and wave-like tunnelling between branches, on forces from r²SCAN+rVV10", "program": "The DFT code, phono3py 4.13 and FourPhonon 1.3, with our own scripts for the force constants", "known_error": "In our test of r²SCAN near 300 K on 7 crystals with such strongly damped phonons, it was typically a factor of 1.4 from the measured value, and mostly too low."}, "notes": ["The conductivity is a mean over directions, for the perfect lattice as it is at 0 K, whether or not that survives to this temperature.", "The force constants were fitted to the forces in 70 randomly displaced supercells, with Born charges found by perturbation theory with r²SCAN.", "The strongest bonds set the cubic forces' share, which says little of a loosely held atom.", "The carriers' medians are weighted by the heat that each mode carries, and that of the free path needn't be the product of the other two. These medians follow whichever modes still carry the heat, so more scattering can raise them.", "Branches are counted from the lowest at each wavevector.", "The phonons' mesh has 4,913 wavevectors, and a listed mode's share of the heat is that of all its equivalent wavevectors together. The modes nearest Γ also stand for the longer waves that the mesh misses, so their shares, and those of the lowest frequencies, depend on the mesh.", "Tunnelling between branches is in the conductivity, and is left out of the shares of the heat and of the medians.", "Wavevectors q are in the reciprocal axes of the conventional cell.", "The remaining notes are on the crystal's structure and ground state.", "The gap in r²SCAN+rVV10 is typically 20 to 30% too narrow, by our tests."], "caution": "Some of these results are doubtful; see the notes after them.", "values": {"conductivity_W_per_m_K": 4.9, "isotopically_pure_conductivity_W_per_m_K": 4.9, "conductivity_in_100_nm_grains_W_per_m_K": 3.2, "frequency_below_which_heat_is_carried_in_100_nm_grains_cm-1": {"50%": 70, "90%": 131}, "percent_of_heat_by_the_lowest_three_branches_in_100_nm_grains": 74, "lattice_thermal_diffusivity_mm2_per_s": 4.0, "isochoric_heat_capacity_MJ_per_m3_K": 1.2, "heat_carriers": {"median_free_path_nm": 26, "median_speed_km_per_s": 2.3, "median_lifetime_ps": 8.9, "percent_of_heat_capacity_that_carries_half_the_heat": 2.6}, "frequency_below_which_heat_is_carried_cm-1": {"50%": 54, "90%": 124}, "percent_of_heat_by_frequency_cm-1": {"0 to 20": 19, "20 to 40": 22, "40 to 60": 15, "60 to 80": 15, "80 to 100": 8, "100 to 120": 9, "120 to 140": 9, "over 140": 4}, "percent_of_heat_by_branch": {"1": 21, "2": 37, "3": 23, "4": 5, "5": 8, "6": 4, "7 to 9": 1}, "modes_that_carry_the_most_heat": [{"branch": 2, "at": "q = (2/17, 2/17, 0)", "equivalent_wavevectors": 12, "frequency_cm-1": 19, "speed_km_per_s": 2.4, "lifetime_ps": 250, "percent_of_heat": 4.5}, {"branch": 2, "at": "q = (1/17, 1/17, 1/17)", "equivalent_wavevectors": 8, "frequency_cm-1": 11, "speed_km_per_s": 2.4, "lifetime_ps": 260, "percent_of_heat": 3.9}, {"branch": 1, "at": "q = (1/17, 1/17, 1/17)", "equivalent_wavevectors": 8, "frequency_cm-1": 11, "speed_km_per_s": 2.4, "lifetime_ps": 260, "percent_of_heat": 3.9}, {"branch": 3, "at": "q = (1/17, 1/17, 1/17)", "equivalent_wavevectors": 8, "frequency_cm-1": 20, "speed_km_per_s": 4.2, "lifetime_ps": 60, "percent_of_heat": 2.8}, {"branch": 3, "at": "q = (2/17, 0, 0)", "equivalent_wavevectors": 6, "frequency_cm-1": 24, "speed_km_per_s": 4.4, "lifetime_ps": 78, "percent_of_heat": 2.8}, {"branch": 2, "at": "q = (3/17, 3/17, 1/17)", "equivalent_wavevectors": 24, "frequency_cm-1": 28, "speed_km_per_s": 2.4, "lifetime_ps": 100, "percent_of_heat": 2.8}, {"branch": 2, "at": "q = (3/17, 1/17, 1/17)", "equivalent_wavevectors": 24, "frequency_cm-1": 21, "speed_km_per_s": 2.4, "lifetime_ps": 47, "percent_of_heat": 1.5}, {"branch": 3, "at": "q = (3/17, 1/17, 1/17)", "equivalent_wavevectors": 24, "frequency_cm-1": 38, "speed_km_per_s": 4.3, "lifetime_ps": 14, "percent_of_heat": 1.4}], "heat_capacity_weighted_anharmonic_linewidth_percent_of_frequency": 4.0, "cubic_forces_at_classical_thermal_displacements_percent_of_harmonic": 28, "four_phonon_percent_of_heat_carrying_phonons_scattering": 13, "tunnelling_percent_of_conductivity": 3}, "structure": {"cell": {"a": 7.358}, "sites": [["K", "8c", 0.25, 0.25, 0.25], ["S", "4a", 0, 0, 0]], "relaxed_in": "r²SCAN+rVV10", "starting_structure": "a measured one from the Crystallography Open Database"}, "ground_state": {"method": "r²SCAN+rVV10", "program": "dft", "energy_above_hull_meV_per_atom": 0, "magnetic_order": "none"}, "notes_on_the_results": {"notes": ["The conductivity would be 17% higher without four-phonon scattering, and 4% lower in the relaxation-time approximation.", "Our own correction for the longest sound waves, which phono3py's mesh samples poorly, gives 8% of the conductivity.", "The grains' walls are taken to scatter every phonon. The conductivity in grains includes 0.12 W/(m K) of tunnelling, which was calculated again with the walls' scattering added to the modes' widths.", "By the fitted force constants, the lowest optical mode at Γ is 130 cm⁻¹, with 100% of its kinetic energy on K; and the lowest mode of the waves that double the cell, at L, is 67 cm⁻¹, moving the atoms mostly across the wavevector, with 67% of its kinetic energy on K and 33% on S. A mode can be low because its atoms are heavy, so these shares needn't show which atom is held most loosely.", "At 300 K its phonons are strongly damped. Heat then also shifts their frequencies, which is left out, and can change the value by a third or more.", "A separate calculation of its harmonic spectrum, by frozen waves, found no imaginary mode at its own wavevectors."]}, "run_times": {"this_property": ["Drawing of randomly displaced supercells: 1 s on 4 vCPUs (AMD EPYC).", "r²SCAN+rVV10 single point, 48 runs: from 5 s (27 atoms, 2×2×2 k-mesh) to 17 s (30 atoms, 30 k-points) on 16 vCPUs (AMD EPYC), summing to 6.4 min.", "r²SCAN+rVV10 single point, 26 runs: from 9 s (18 atoms, 2×2×2 k-mesh) to 16 s (21 atoms, 12 k-points) on 4 vCPUs (AMD EPYC), summing to 5.4 min.", "r²SCAN DFPT permittivity and Born charges with their ground state (3 atoms, 5×5×5 k-mesh, further k-points of its own for the field's response): 7 s on 4 vCPUs (AMD EPYC).", "phono3py and FourPhonon, phonon Boltzmann transport with three-phonon scattering and randomly sampled four-phonon processes, after a fit of force constants to given forces (3 atoms, 4,913 three-phonon q-points): 92 s on 16 vCPUs (AMD EPYC).", "Together these used 2.5 vCPU-hours."]}}